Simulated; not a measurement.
{"step": "Al(C2H5)Cl* → AlCl* + C2H5*", "face": "NiAl(110)", "about": "Part of a network of reactions for the thermal atomic layer deposition of NiAl on itself. The slab was cut from the crystal at rev-vdW-DF2's lattice (a = 2.881 Å), and is 6.2 Å thick, with its lowest 50% of atoms held and Al and Ni outermost. In rev-vdW-DF2 it had the lowest surface energy of 8 endings of 5 low-index faces that aren't polar, each in its smallest cell, at chemical potentials midway between those of the film's equilibria with its two neighbouring solids. In rev-vdW-DF2's tests of this slab with Cl, CO and an adatom, a finer k-mesh than the energies' moved an energy of adsorption by up to 0.02 eV (1.2%), a wider cell (where the site was the same) by 0.01 eV (1.1%), and more held layers by 0.04 eV (2.9%), where the percentages are of those energies' mean size.", "method": "Plane-wave PAW DFT in our DFT code. rev-vdW-DF2 made the structures and vibrations, from starts that learned potentials proposed, and r²SCAN+rVV10, optB88-vdW and RPBE are single points on those structures. optB88-vdW is close kin to rev-vdW-DF2, so their agreement shows little, and RPBE has no dispersion, so it binds large fragments too weakly. A star marks what is adsorbed. Each fragment is alone in its cell on a clean face, where a film that grows is crowded and rough. Energies are electronic, with no zero-point energy unless they say so. The slab is Al32Ni32, with its lowest 32 atoms held, in a cell of 0.94 nm² by 25 Å, with a dipole correction. Its k-mesh is 2×2 shifted for structures and 3×3 for energies, which are extrapolated from a Gaussian smearing of 0.2 eV. Each energy had a search for lower electronic states. rev-vdW-DF2's also tested for a magnet, and the other methods have spin only where it found one. Wavenumbers are with the slab held still, so by the reduced mass the stretch of a bond to one of its atoms is too low, by up to about half where that atom is much the lighter. Reactants and products are each at their lowest found, and apart, from runs that aren't among those timed here. Atoms count as bonded within 1.22 times the sum of their covalent radii plus 0.1 Å, and hollows of different stacking aren't told apart.", "search": "The learned potential PET-MAD began 18 scans and 40 guesses with the bonds half made, and refined the lowest, which it also tried at 24 other places. Another learned potential climbed from 32 copies of the lowest tops. DFT tried 2 of the lowest paths, and a lower one may exist. Moves between sites and conformers are taken to be faster than the step. One calculator jumped between all these structures, which is the likely cause of any warning on its trajectory's energy.", "known_errors": ["Against 15 barriers of small molecules on Ru, Rh, Ir and NiAl, derived from measurements (three are those of functionals that match molecular beams, one of them RPBE), the mean absolute error was 0.41 eV (46% of the mean size) in rev-vdW-DF2, 0.50 (55%) in r²SCAN+rVV10, 0.35 (39%) in optB88-vdW and 0.16 (18%) in RPBE. On average rev-vdW-DF2 put the 7 from the gas 0.56 eV (77%) too low, the 5 splittings on the surface 0.29 eV (31%) too low and the 3 recombinations 0.28 eV (22%) too high. In rev-vdW-DF2, 29 differences between them of over 0.2 eV (0.87 on average) were 58% off, and 86% had the right sign. So rev-vdW-DF2 missed our pass mark (0.2 eV and 25%, with differences under 50% off and 85% right in sign). RPBE met it. Trends between faces are barely tested. No measured case had a halogen, a precursor or a large ligand, or was on Mo or a silicide.", "In all 26 whole reactions that were checked against tabulated enthalpies (of metal halides, carbonyls and RuO₄), all four methods put the way from the gaseous precursor to the film too far uphill, by a mean 1.6 to 1.9 eV a molecule (47% to 57% of the mean size). Their spread doesn't show this error, and how it's shared among the steps is unknown.", "A random 162 steps were searched again on PET-MAD alone, about three times as hard and from another seed. In rev-vdW-DF2 its top was over 0.1 eV lower (about 14% of a typical barrier) in 24, and that much higher in 11. Only 10 of the lower ones were converged saddles that lead to the products, and those were at most 0.5 eV lower.", "As a test of the program alone, VASP made r²SCAN+rVV10 single points on the same structures for 1099 steps of smaller fragments without spin. Its barriers differed from our DFT code's by a mean 0.004 eV (0.6% of their mean size), and by at most 0.03."], "outcome": "The top is a saddle that was converged on DFT's forces, with a negative curvature along its mode. DFT relaxations from its two sides gave the structures before and after it. Those could stop at 0.05 eV/Å, so either may be a shelf and no true minimum.", "top_above_the_reactants_eV": {"rev-vdW-DF2": 0.71, "r²SCAN+rVV10": 0.66, "optB88-vdW": 0.74, "RPBE": 0.86, "range": "0.20 eV, 27% of their mean size (0.08 eV without RPBE)"}, "reaction_energy_eV": {"rev-vdW-DF2": 0.6, "r²SCAN+rVV10": 0.64, "optB88-vdW": 0.59, "RPBE": 0.55, "range": "0.09 eV, 15% of their mean size (0.05 eV without RPBE)", "signs": "agree"}, "rates": {"about": "By transition-state theory, at kT/h over the highest in free energy of the top and the two sides, with no tunnelling, diffusion or count of equivalent paths. Where two fragments meet, a constant is per site, and is to be multiplied by both coverages. The adsorbate's atoms vibrate harmonically on a rigid slab, with imaginary modes and those under 50 cm⁻¹ raised to that, which understates the entropy of what is loosely bound.", "°C": [200, 300, 400], "forward": {"rev-vdW-DF2_zero_point_change_to_the_top_eV": -0.03, "rev-vdW-DF2_prefactor_over_the_top_at_300_°C_per_s": "1.0e+12", "log10_rate_constant_per_s": {"rev-vdW-DF2": [4.8, 6.1, 7.0], "r²SCAN+rVV10": [5.3, 6.5, 7.3], "optB88-vdW": [4.5, 5.8, 6.8], "RPBE": [3.2, 4.8, 5.9], "range": [2.1, 1.7, 1.4], "range_without_RPBE": [0.8, 0.7, 0.5]}}, "backward": {"rev-vdW-DF2_zero_point_change_to_the_top_eV": -0.02, "rev-vdW-DF2_prefactor_over_the_top_at_300_°C_per_s": "5.6e+11", "log10_rate_constant_per_s": {"rev-vdW-DF2": [10.9, 11.0, 11.1], "r²SCAN+rVV10": [11.7, 11.7, 11.7], "optB88-vdW": [10.4, 10.6, 10.8], "RPBE": [8.6, 9.2, 9.6], "range": [3.1, 2.5, 2.1], "range_without_RPBE": [1.3, 1.1, 0.9]}}}, "in_rev-vdW-DF2": {"apart": {"Al(C2H5)Cl*": "Al to 2 Al and 2 Ni; Cl to 1 Al", "AlCl*": "Al to 2 Al and 2 Ni", "C2H5*": "C to 1 Al"}, "along_the_path": {"before": {"eV_against_the_top_on_the_structures_mesh": -0.7, "parting_Al1–C2_Å": 1.97, "bonded": "Al to 2 Al and 2 Ni; Cl to 1 Al"}, "top": {"eV_against_the_top_on_the_structures_mesh": 0.0, "parting_Al1–C2_Å": 3.05, "bonded": "Al to 2 Al and 2 Ni; C to 1 Al"}, "after": {"eV_against_the_top_on_the_structures_mesh": -0.02, "parting_Al1–C2_Å": 3.26, "bonded": "Al to 2 Al and 2 Ni; C to 1 Al"}}, "at_the_top": {"bonds_to_the_slab_Å": {"Al1–Ni(s)": [2.35, 2.35], "Al1–Al(s)": [2.74, 2.75], "C2–Al(s)": [2.11]}, "own_bonds_Å": {"C2–H3": 1.12, "C2–H4": 1.11, "C2–C5": 1.53, "C5–H6": 1.1, "C5–H7": 1.1, "C5–H8": 1.1, "Al1–Cl9": 2.11}, "bader_charge_e": 0.04, "bader_charges_e": {"Al1": 1.49, "C2": -0.62, "H3": -0.03, "H4": -0.01, "C5": 0.03, "H6": -0.01, "H7": 0.01, "H8": -0.01, "Cl9": -0.8}, "work_function_eV": {"clean": 4.89, "with_it": 4.94}, "d_band_centre_of_the_bonded_atoms_when_clean_eV": -1.53, "largest_move_of_a_slab_atom_Å": 0.16, "wavenumbers_cm-1": "40i 50 68 101 124 153 176 188 201 207 359 538 552 874 930 970 1148 1185 1351 1354 1421 1433 2662 2906 2909 2967 2979", "structure_Å": "Al1 0.00 0.00 1.74; C2 2.20 -2.08 2.03; H3 2.57 -3.14 1.89; H4 1.25 -2.23 2.57; C5 3.22 -1.34 2.91; H6 4.22 -1.32 2.43; H7 3.33 -1.83 3.89; H8 2.93 -0.30 3.09; Cl9 -0.16 0.08 3.84; Al(s) -1.66 1.22 -0.07; Al(s) 1.86 -1.24 0.13; Ni(s) 0.90 1.13 -0.12; Ni(s) -0.76 -1.15 -0.17"}}, "run_times": ["a search for a fragment's poses with the learned potential PET-MAD (73 atoms): 310 s on 16 vCPUs (AMD EPYC).", "a search for a step's saddles with the learned potential PET-MAD (73 atoms): 674 s on 16 vCPUs (AMD EPYC).", "rev-vdW-DF2 search for a saddle and its ends in our DFT code, with the learned potential PET-MAD choosing the steps (73 atoms): 1,405 s on 16 vCPUs (Intel Xeon).", "rev-vdW-DF2 relaxation of a slab in our DFT code (64 atoms): 23 s on 16 vCPUs (AMD EPYC).", "rev-vdW-DF2 single point on a slab in our DFT code, with a search for lower electronic states, 3 runs (64 to 73 atoms): 12 to 174 s each on 16 vCPUs (AMD EPYC).", "r²SCAN+rVV10 single point on a slab in our DFT code, with a search for lower electronic states, 2 runs (64 to 73 atoms): 68 to 242 s each on 16 vCPUs (AMD EPYC, Intel Xeon).", "optB88-vdW single point on a slab in our DFT code, with a search for lower electronic states, 2 runs (64 to 73 atoms): 25 to 103 s each on 16 vCPUs (AMD EPYC).", "RPBE single point on a slab in our DFT code, with a search for lower electronic states, 2 runs (64 to 73 atoms): 17 to 62 s each on 16 vCPUs (AMD EPYC, Intel Xeon).", "searches for saddles and their ends with a learned potential, and not DFT (73 atoms): 16 s on one shared H100.", "rev-vdW-DF2 force constants of an adsorbate by finite differences in our DFT code, 2 runs (73 atoms): 302 to 416 s each on 16 vCPUs (AMD EPYC, Intel Xeon)."]}